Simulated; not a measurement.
{"formula": "Nb5B2As", "space_group": "I4/mcm", "property": "electric field gradients and quadrupole couplings", "method": {"name": "r²SCAN", "program": "dft", "known_error": "In our tests on 74 crystals, 83 quadrupole couplings of various elements lay typically 10% from the measured ones, and within 25% four times in five, though small ones can be far off."}, "notes": ["The gradients are for atoms at rest. Vzz is the tensor's principal value of largest size. A coupling is the size of eQVzz/h, for the isotope's tabulated quadrupole moment Q (Stone, IAEA, INDC(NDS)-0833, 2021). A site's number counts its element's sites in the structure's order."], "caution": "Some of these results are doubtful; see the notes after them.", "structure": {"cell": {"a": 6.266, "c": 11.655}, "sites": [["Nb", "4c", 0, 0, 0], ["Nb", "16l", 0.1668, 0.6668, 0.1375], ["B", "8h", 0.3851, 0.8851, 0], ["As", "4a", 0, 0, 0.25]], "relaxed_in": "r²SCAN", "starting_structure": "a calculated one from the Alexandria database"}, "values": {"sites": {"Nb1": {"Vzz_1e21_V_per_m2": 11.1, "asymmetry": 0.0, "isotope": "93Nb", "quadrupole_coupling_size_MHz": 85.8, "highest_NQR_line_MHz": 14.3}, "Nb2": {"Vzz_1e21_V_per_m2": 4.8, "asymmetry": 0.95, "isotope": "93Nb", "quadrupole_coupling_size_MHz": 37.1, "highest_NQR_line_MHz": 5.71}, "B": {"Vzz_1e21_V_per_m2": 0.67, "asymmetry": 0.27, "isotope": "11B", "quadrupole_coupling_size_MHz": 0.658, "highest_NQR_line_MHz": 0.333}, "As": {"Vzz_1e21_V_per_m2": 6.13, "asymmetry": 0.0, "Vzz_axis": "along c (towards a neighbouring Nb)", "isotope": "75As", "quadrupole_coupling_size_MHz": 46.1, "highest_NQR_line_MHz": 23.0}}}, "ground_state": {"method": "r²SCAN", "program": "dft", "energy_above_hull_meV_per_atom": 0, "magnetic_order": "none"}, "notes_on_the_results": {"notes": ["By Löwdin's projections, As's p orbital along the axis of Vzz holds 1.17 electrons, and the two across it 1.23 each on average. These counts move charge from anions to cations, so they compare only between sites with like neighbours, and to about 0.03 electron. In our tests an imbalance of under 0.2 electron followed the gradient poorly.", "At Nb1, Nb2 and B, a coarser mesh of k-points may change the gradient by up to a quarter, or by 0.04 × 10²¹ V/m² where it is small.", "Where the asymmetry is near 1, Vzz's sign and axis say little."]}, "run_times": {"this_property": ["r²SCAN single point with electric field gradients (16 atoms, 800 k-points): 11 s on 16 vCPUs (AMD EPYC).", "r²SCAN single point with electric field gradients (16 atoms, 432 k-points): 22 s on 4 vCPUs (AMD EPYC).", "r²SCAN single point (16 atoms, 432 k-points): 40 s on 4 vCPUs (AMD EPYC).", "Together these used 7.1 vCPU-minutes."]}}